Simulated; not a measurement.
{"film": "amorphous In–Ga–Zn oxide (In:Ga:Zn = 3:1:2)", "defect": "one added H", "method": "Plane-wave PAW DFT in VASP 6.6.1, with the potentials In_d, Ga_d_GW, Zn, O and H, at 450 eV, in a periodic amorphous cell of about 72 metal atoms, made self-consistent at the one k-point (¼, ¼, ¼). Each run begins with a rough one in PBEsol, which in a charged cell gives a BRMIX warning, as it starts from neutral atoms. Every run is a single point at a structure that r²SCAN relaxed in our DFT code, in a cell that a learned potential had quenched. A defect's structure is a minimum from a search about one site. It needn't be the lowest there, nor its charge the stable one. The cell has one defect for about 100 O, and a uniform background cancels any charge. Its O are matched to the perfect film's by the least movement, which also names any vacant site, and a distance from the defect is from the nearest of that site and its H. The O K edge is the absorption of X-rays by one O's 1s electron, in the dipole approximation, as the mean of three polarisations. The cell is made self-consistent, without spin, with a whole 1s electron or half of one taken from that O and from the cell, in the meta-GGA r²SCAN or LAK. With that density held, the empty levels are found at four special k-points. A line's energy is its level, plus the cost in total energy of the whole hole in the same functional, plus one constant for each method, which puts crystalline ZnO's highest peak at 537.6 eV, the median of seven published spectra, which span 1.1 eV. Lines are Gaussians, 1 eV wide at half height, and there are no vibrations or excitations of a second electron. Everything is for 528 to 548 eV. The edge is where the cross-section first reaches 0.25 Mb, the mean energy is weighted by it, and a peak is a maximum that stands out by 3% of the highest. An initial-state shift is the depth of r²SCAN's 1s level with no hole, less the mean in the perfect cell. For that, the levels of the half of the atoms that lie furthest from the defect are aligned with the perfect cell's. The O is the hydroxyl's, or at a vacancy the one within 4 Å whose level the vacancy changes most, up or down. It's compared with the O at the same site of the perfect film. A film's spectrum would be the mean over all its O. The initial-state shifts aren't corrected for the charged defect's periodic images or background. In, Ga and Zn count as bonded to O within 2.65, 2.35 and 2.5 Å, and to H within 2.45, 2.2 and 2.25, and H to O within 1.3.", "film's_making": "The film is modelled by 7 cubic, periodic and stoichiometric cells of 168 atoms, with no surface and no hydrogen of their own. A learned potential cooled each from a melt, at 10 K/ps from 1,900 to 700 K, at no pressure. 1 more of this film's cells was dropped for beginning to crystallise. r²SCAN relaxed the cells to zero pressure, though a cube keeps a shear stress of about 1 GPa, and aged them: it put a vacancy (neutral, and +2) or a proton at each O, or a hydride beside each metal atom, relaxed, undid that and relaxed again, and kept any form that was over 0.04 eV lower with no O–O or metal–metal bond. A wider search can still find lower ones. A sputtered or ALD film isn't made so, and its structure may differ.", "known_errors": "At three sites in r²SCAN with a whole hole, a 3×3×3 mesh in place of the four k-points changed the cross-section by 1% on average, and moved the edge and peaks by at most 0.1 eV, though a faint peak can come or go. No larger cell was tried, and no second code has repeated a spectrum.", "lab_check": "Six measured peaks of crystalline β-Ga₂O₃, In₂O₃ and Mg(OH)₂ were compared with our nearest ones. On the scale that we had fixed beforehand, from the highest peaks of ZnO and MgO, r²SCAN's with a whole hole were 1.0 eV off on average, or 30% of the peaks' spacing, which misses our bar of 15%. That matched different peaks of MgO, so after seeing the spectra we set the scale here on ZnO alone. On it the miss is 0.5 eV (15%) with a whole hole in either functional, which is no fresh test. Half a hole does as well on the oxides, but gives no separate first peak in the hydroxide. The heights weren't checked, and we found no measured spectrum of a film like these or of a defect.", "series": "O K edges: added H atoms in amorphous In–Ga–Zn oxide (In:Ga:Zn = 3:1:2)", "cell": {"name": "cell 7, site 112", "atoms_with_no_defect": "In36 Ga12 Zn24 O96", "side_Å": 12.89, "film's_density_g/cm³": 6.19}, "charge": "+1", "hydrogen_is": "a hydroxyl", "atoms_within_4_Å_of_the_defect_or_described_below,_by_their_numbers_in_this_cell,_xyz_in_Å": "H 168: 0.00 0.00 0.00; O 93: 0.05 0.06 1.00; O 112: 0.21 -0.51 -1.52; O 75: -2.24 1.05 -0.25; In 11: 2.10 0.63 1.19; Ga 37: -0.07 -2.32 -0.93; O 104: 1.49 2.06 -0.41; In 1: -1.52 1.17 1.81; In 22: -1.81 -0.13 -2.04; Zn 62: 0.14 -1.75 2.15; O 146: -1.89 -2.00 -0.61; O 90: 0.81 -2.76 0.59; O 84: 2.87 -0.82 -0.37; O 92: 1.86 -0.97 2.61; In 3: 0.82 2.21 -2.45; In 19: 2.10 -1.02 -2.51; O 160: -1.64 -1.04 2.86; Zn 49: -1.83 2.86 -0.88; O 88: -1.26 1.92 -2.69; O 109: -1.24 3.24 1.14; In 7: -2.64 -2.32 1.47; Zn 61: 2.73 -2.60 0.66; O 139: 1.45 2.54 2.48; O 131: 0.83 -2.88 -2.49; In 32: 0.71 3.83 0.68", "O": "atom 93", "is": "a hydroxyl's O", "neighbours_(and_how_many_O_each_metal_has)": "In at 2.08 Å (6 O), In at 2.13 Å (6 O), Zn at 2.15 Å (5 O); H at 1.005 Å", "from_the_defect_Å": 1.01, "in_the_perfect_film": "Zn at 2.04 Å (5 O), In at 2.06 Å (6 O), In at 2.13 Å (6 O), Ga at 2.25 Å (5 O)", "moved_from_there_Å": 0.27, "initial-state_shift_in_r²SCAN_eV": 0.54, "of_which_the_change_from_the_perfect_film_eV": 0.99, "absorption_in_the_perfect_film": {"cross-section_in_Mb_at_every_0.5_eV_from_528_eV": {"r²SCAN, whole hole": "0.00 0.00 0.00 0.01 0.03 0.09 0.19 0.39 0.64 0.74 0.61 0.50 0.64 0.80 0.72 0.52 0.40 0.48 0.65 0.87 0.90 0.80 0.70 0.61 0.58 0.62 0.66 0.63 0.59 0.58 0.54 0.47 0.42 0.36 0.30 0.26 0.26 0.27 0.29 0.34 0.39", "r²SCAN, half a hole": "0.00 0.00 0.01 0.02 0.06 0.11 0.22 0.42 0.70 0.81 0.63 0.58 0.79 0.88 0.71 0.49 0.47 0.56 0.76 0.91 0.97 0.95 0.85 0.75 0.72 0.74 0.76 0.74 0.76 0.77 0.71 0.63 0.53 0.42 0.36 0.32 0.31 0.31 0.36 0.41 0.44", "LAK, whole hole": "0.00 0.00 0.00 0.01 0.04 0.11 0.22 0.42 0.63 0.67 0.55 0.50 0.64 0.78 0.69 0.49 0.39 0.47 0.65 0.83 0.83 0.75 0.68 0.59 0.56 0.60 0.63 0.61 0.57 0.57 0.54 0.47 0.41 0.35 0.29 0.26 0.26 0.27 0.29 0.35 0.38"}, "peaks_in_eV_(and_Mb)": {"r²SCAN, whole hole": "532.4 (0.74), 534.6 (0.81), 537.8 (0.92), 541.0 (0.66)", "r²SCAN, half a hole": "532.4 (0.82), 534.4 (0.89), 538.1 (0.97), 542.3 (0.77)", "LAK, whole hole": "532.3 (0.68), 534.5 (0.78), 537.7 (0.85), 541.0 (0.63)"}, "edge_eV": {"r²SCAN, whole hole": 531.18, "r²SCAN, half a hole": 531.1, "LAK, whole hole": 531.09}, "mean_energy_eV": {"r²SCAN, whole hole": 538.59, "r²SCAN, half a hole": 538.77, "LAK, whole hole": 538.59}}, "absorption_with_the_defect": {"cross-section_in_Mb_at_every_0.5_eV_from_528_eV": {"r²SCAN, whole hole": "0.00 0.00 0.00 0.00 0.00 0.00 0.00 0.01 0.03 0.07 0.17 0.38 0.59 0.60 0.48 0.43 0.51 0.63 0.70 0.80 0.83 0.92 1.17 1.45 1.49 1.15 0.83 0.77 0.84 0.80 0.64 0.52 0.45 0.41 0.37 0.32 0.26 0.23 0.21 0.20 0.22", "r²SCAN, half a hole": "0.00 0.00 0.00 0.00 0.00 0.00 0.01 0.02 0.05 0.10 0.21 0.40 0.60 0.63 0.50 0.47 0.50 0.47 0.45 0.51 0.61 0.71 0.81 1.05 1.37 1.38 1.22 1.24 1.37 1.27 1.03 0.83 0.70 0.63 0.55 0.42 0.33 0.28 0.26 0.26 0.27", "LAK, whole hole": "0.00 0.00 0.00 0.00 0.00 0.00 0.00 0.01 0.03 0.07 0.15 0.33 0.53 0.58 0.49 0.44 0.50 0.64 0.73 0.82 0.84 0.90 1.14 1.41 1.44 1.13 0.80 0.71 0.77 0.78 0.64 0.52 0.46 0.41 0.38 0.34 0.28 0.23 0.21 0.20 0.22"}, "peaks_in_eV_(and_Mb)": {"r²SCAN, whole hole": "534.3 (0.62), 539.8 (1.52), 542.1 (0.84)", "r²SCAN, half a hole": "534.3 (0.65), 540.2 (1.42), 542.1 (1.38)", "LAK, whole hole": "534.3 (0.59), 539.8 (1.47), 542.2 (0.80)"}, "edge_eV": {"r²SCAN, whole hole": 533.22, "r²SCAN, half a hole": 533.12, "LAK, whole hole": 533.3}, "mean_energy_eV": {"r²SCAN, whole hole": 539.75, "r²SCAN, half a hole": 540.37, "LAK, whole hole": 539.79}}, "change_from_the_perfect_film_eV": {"edge": {"r²SCAN, whole hole": 2.04, "r²SCAN, half a hole": 2.03, "LAK, whole hole": 2.21}, "mean energy": {"r²SCAN, whole hole": 1.17, "r²SCAN, half a hole": 1.6, "LAK, whole hole": 1.2}}, "run_times": ["r²SCAN ground state, with core levels and field gradients, in VASP, 2 runs (168 to 169 atoms): 563 to 721 s each on 16 vCPUs (AMD EPYC).", "r²SCAN single point with a core hole, and its absorption at that density, in VASP, 2 runs (168 to 169 atoms): 1,511 to 1,844 s each on 16 vCPUs (AMD EPYC, Intel Xeon).", "r²SCAN single point with half a core hole, and its absorption at that density, in VASP, 2 runs (168 to 169 atoms): 2,607 to 3,342 s each on 16 vCPUs (AMD EPYC, Intel Xeon).", "LAK single point with a core hole, and its absorption at that density, in VASP, 2 runs (168 to 169 atoms): 1,468 to 3,554 s each on 16 vCPUs (AMD EPYC, Intel Xeon).", "LAK ground state, with core levels and field gradients, in VASP, 2 runs (168 to 169 atoms): 489 to 786 s each on 16 vCPUs (AMD EPYC)."]}